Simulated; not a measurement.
{"formula": "Sr3Al3TaSi2O14", "space_group": "P321", "property": "vacancy", "of": {"defect": "Si vacancy", "charge": 0}, "method": {"name": "r²SCAN supercell, relaxed in a fixed cell", "program": "dft", "known_error": "In 25 pure metals the vacancy's energy was 0.3 eV from the measured one on average and up to 1.1 eV off, and five vacancies other than O's in compounds with a gap were 0.2 to 1.1 eV too low; no alloy or metallic compound was checked, and of magnetic compounds only two oxides, whose O vacancies were 0.3 and 0.9 eV too high."}, "notes": ["It is in a supercell of 138 atoms that repeats every 10.0 Å.", "In the compound the chemical potential of Si is at most its element's, and wherever it is lower, the vacancy costs less by as much.", "Only the neutral defect was calculated, though in a crystal with a gap a charged one may cost less.", "The values leave out spin–orbit coupling.", "The remaining notes are on the crystal's structure and ground state.", "In a wide-gap oxide of Ti, V, Nb, Ta, Mo or W, the gap in r²SCAN is typically 0 to 15% below the measured edge of absorption, by our tests."], "caution": "Some of these results are doubtful; see the notes after them.", "values": {"formation_energy_with_its_atom_put_in_its_element_eV": 13.11, "element_as": "Si (space group Fd-3m)", "change_of_net_moment_muB": 0.0}, "structure": {"cell": {"a": 8.234, "c": 5.006}, "sites": [["Sr", "3e", 0.4263, 0, 0], ["Al", "3f", 0.742, 0, 0.5], ["Ta", "1a", 0, 0, 0], ["Si", "2d", "1/3", "2/3", 0.4711], ["O", "2d", "1/3", "2/3", 0.79], ["O", "6g", 0.1032, 0.2231, 0.7638], ["O", "6g", 0.1651, 0.694, 0.3415]], "relaxed_in": "r²SCAN", "starting_structure": "a calculated one from the Materials Cloud three-dimensional crystals database, as copied in the data set Massive Atomic Diversity"}, "ground_state": {"method": "r²SCAN", "program": "dft", "energy_above_hull_meV_per_atom": 0, "magnetic_order": "none"}, "notes_on_the_results": {"notes": ["With no atom moved, it would take 18.47 eV in a run without spin, and perhaps far less with spin.", "Relaxing moves the nearest atoms: 4 O by between 0.71 Å inwards and 0.39 Å outwards. That counts only the distance from the site, and the whole move is up to 1.57 Å. The distances that shorten by 0.4 Å or more, to under 3.6 Å, are 1 O–Sr from 2.91 to 2.43 Å, 2 O–O from 2.71 to 1.45 Å, 1 Al–O from 2.92 to 2.17 Å, 1 O–Sr from 4.65 to 3.14 Å, 2 Al–O from 3.42 to 2.78 Å, 1 O–O from 3.20 to 2.79 Å and 1 more, which may include new bonds.", "The crystal's gap in r²SCAN is 5.29 eV, and the vacancy leaves 4.0 electrons in it, about 0.8 eV above the valence band, and 2.0 electrons in it, about 1.1 eV above the valence band, and 2.0 empty states in it, about 4.7 eV above the valence band. Further filled levels lie up to about 0.1 eV above the valence band.", "A learned potential (PET-OMat) gave DFT its first guess. It also pushed the atoms around this vacancy to look for other minima, and the lowest that it reached in that way led DFT to the form that counts. Such a search can miss a still lower one. Five further starting structures for DFT had a new bond or two between the vacancy's anions, or one anion moved into the empty site. Those gave no clearly lower form. Also relaxed: the same site from a starting structure with bonded anions, 0.20 eV higher (its largest move is O's 1.59 Å, its shortest new contact is O–O at 1.41 Å and its highest filled level lies about 1.5 eV above the valence band); the same site from a starting structure with an anion in the empty site, 0.29 eV higher (its largest move is O's 1.75 Å, its shortest new contact is O–O at 1.41 Å and its highest filled level lies about 1.6 eV above the valence band); the same site from a starting structure with bonded anions, 0.82 eV higher (its largest move is O's 2.22 Å, its shortest new contact is O–O at 1.49 Å and its highest filled level lies about 1.2 eV above the valence band); the same site from the undistorted crystal, 1.46 eV higher."]}, "run_times": {"this_property": ["The learned potential PET-OMat, relaxations of a supercell with a vacancy (137 atoms, 1 defect position): 2.6 min on 16 vCPUs (AMD EPYC).", "r²SCAN relaxation in a fixed cell, 8 runs (2×2×2 k-mesh): from 2.0 min (138 atoms, 6 steps) to 3.6 min (137 atoms, 17 steps) on 16 vCPUs (AMD EPYC), summing to 22 min.", "r²SCAN single point, 16 runs (137 atoms): from 30 s (2×2×2 k-mesh) to 1.9 min (2×2×2 k-mesh, spin-polarised) on 16 vCPUs (AMD EPYC), summing to 23 min.", "r²SCAN single point, 2 runs (23 atoms): 13 s (48 k-points) and 18 s (72 k-points) on 4 vCPUs (AMD EPYC).", "Together these used 13 vCPU-hours.", "Its runs, timed or not, include those on the perfect crystal, but not any shared ones behind its element's energy."]}}